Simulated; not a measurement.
{"formula": "SrRuRhSb2", "space_group": "I-4m2", "property": "Mössbauer parameters", "of": {"nucleus": "121Sb"}, "method": {"name": "r²SCAN", "program": "dft", "known_error": "In our tests its isomer shifts missed 16 measured ones by 0.5 mm/s on average, and its quadrupole couplings missed 83 measured ones of various elements, three of them Sb's, by 10% in the median."}, "notes": ["The parameters are for atoms at rest. Velocities are for the γ ray of 37.13 keV. The coupling is eQVzz, for the ground level's tabulated quadrupole moment Q of −543 mb (Stone, IAEA, INDC(NDS)-0833, 2021).", "The isomer shift is against InSb, from the density at the nucleus by a straight line that is fitted to the measured shifts of 16 sites. In our tests that line put InSb itself at +0.47 mm/s, and not at zero. How well it ranks similar crystals hasn't been tested.", "Spin–orbit coupling is left out, which can move the gradients at and beside Sb. In our tests it moved some heavy elements' by next to nothing, and Bi's in Bi₂Se₃ by over half."], "structure": {"cell": {"a": 4.372, "c": 11.914}, "sites": [["Sr", "2a", 0, 0, 0], ["Ru", "2c", 0, 0.5, 0.25], ["Rh", "2d", 0, 0.5, 0.75], ["Sb", "4e", 0, 0, 0.3664]], "relaxed_in": "r²SCAN", "starting_structure": "a calculated one from the Alexandria database"}, "values": {"sites": {"Sb": {"isomer_shift_mm_per_s": 1.24, "quadrupole_coupling_mm_per_s": -4.72, "Vzz_1e21_V_per_m2": 10.8, "asymmetry": 0.61, "Vzz_axis": "along c"}}}, "ground_state": {"method": "r²SCAN", "program": "dft", "energy_above_hull_meV_per_atom": 57, "magnetic_order": "none"}, "notes_on_the_results": {"notes": ["By Löwdin's projections, Sb's valence shell holds 1.49 s and 3.38 p electrons, of which the p orbital along the axis of Vzz holds 1.05 electrons, and the two across it 1.16 each on average. These counts move charge from anions to cations, so they compare only between sites with like neighbours, and to about 0.03 electron. In our tests an imbalance of under 0.2 electron followed the gradient poorly. In a few test crystals an s electron was worth about −19 mm/s of shift, and a p electron +1."]}, "run_times": {"this_property": ["r²SCAN single point with electric field gradients (5 atoms, 4,000 k-points): 17 s on 16 vCPUs (AMD EPYC).", "r²SCAN single point with electric field gradients (5 atoms, 1,728 k-points): 30 s on 4 vCPUs (AMD EPYC).", "r²SCAN single point (5 atoms, 864 k-points): 23 s on 4 vCPUs (AMD EPYC).", "Together these used 8.1 vCPU-minutes."]}}